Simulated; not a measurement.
{"film": "amorphous In–Al–Zn oxide (In:Al:Zn = 3:1:2)", "defect": "a proton", "series": "Protons in whole cells of amorphous oxides, from film to film", "method": "Plane-wave PAW DFT in our DFT code, at the one k-point (¼, ¼, ¼) and at the film's own fixed lattice. r²SCAN found the structures, with the middle of a smooth cutoff at 330 eV in the searches and then at 540 eV. HSE06, DD-PBE0 and HISS are single points at those structures, at 510 eV. DD-PBE0 has 1/ε∞ = 0.274 of exact exchange, by the film's calculated ε∞, and HISS is a double range-separated hybrid. An even number of electrons was relaxed without spin, and then tested for a lower magnetic state in r²SCAN, but not in the hybrids. \"HSE06, relaxed\" has each structure converged again in HSE06. The search alone was at the k-point (½, ½, ½). A site is named by the metals about its O in the perfect film. The proton was relaxed from three starts on every O, and from more on the lower ones, with no anneal of the film. The hydride was relaxed in holes throughout the cell, and again about the lowest. A minimum or a hop wasn't kept if its atoms that move over 0.5 Å are 20 or more, and form a chain across the cell, and so join their own images. A glass can relax for good when it's disturbed. So at low or limiting minima the defect was undone and the film relaxed, and any gain of over 0.05 eV was added back there, and at each minimum that is nearer to that film than to the first. That test can miss a gain, so a low site may still owe some of its depth to one. It can also find a gain that a form hadn't taken, which puts that form too high. At −1, H was also searched throughout the cell as a hydroxyl beside two electrons that metals trap, mostly by drawing two metals together as the O between them made way, or by making room for a lone pair on any Sn, Sb or Ge. That search was at (¼, ¼, ¼), and passed over any form whose undoing left the glass itself lower. Each such form has its own correction for images. It had no hops, so how fast it arises is unknown. Hops between those minima were then tried in rounds, the likeliest to carry the flow first, by nudged elastic bands or from guessed saddles, and each saddle was converged and relaxed down both sides. It gets the lesser of their gains, and lies no lower than either. A converged elastic band also joins its own ends, at its top, and a low one that failed to was run longer, with twice the images. A band can step over a narrow saddle or a gain, or pass through a minimum or a hop that spans the cell, and so may join its ends too low. The search paired only minima whose O lie within 3.5 Å in the perfect film, and tried at most two hops between two O. But the film can shift two O together, so a last stage also allowed pairs whose O lie further apart, and any hop that was guessed to be low. It tried those that were likely to lower the way across, in up to six rounds. The long-range barrier is the top of the lowest way that was found from a site to its own periodic image, over the cell's lowest site, without the zero-point energy. The diffusivity D is that of one defect in equilibrium on the whole periodic network, as the mean of three axes. The search aims at the lowest way in any direction, so D is often that of one channel, which repeats from cell to cell. Rates are from harmonic transition-state theory with quantum modes and no thermal expansion, times Skodje and Truhlar's tunnelling factor for a parabolic barrier. A prefactor is one saddle's rate divided by exp(−barrier/kT), so it includes the zero-point energy, which the barrier leaves out. Every method's rate has r²SCAN's prefactor, in which any other mode within 15 cm⁻¹ of zero counts as 15. The modes are the whole cell's, at the search's settings. A site's share of the time includes its vibrations' free energy, and a rate from the lowest site counts only for that site's share. Only the sites and saddles that matter most were converged at 540 eV, and have their own hybrids and modes. The rest keep the search's energies, moved as those moved on average, though a hybrid can reorder them by a few tenths of an eV. A step's free energy is never taken as lower than that of either end. Where unconverged minima more than halved D in that way, the weightiest were converged too. A missed hop would make D too low, and a missed deeper site too high. A real film also has rarer and deeper sites than one cell, and other defects that trap, so fewer defects should move more slowly there. A formation energy has the Fermi level at the same method's conduction edge, with the atoms at rest, counts O from ½O₂ and H from ½H₂, and has Kumagai and Oba's correction for a charge's images, as the mean over the cell's converged structures at that charge. The level is the Fermi level at which the lowest forms that were found at the two charges tie, wherever they lie in the cell. It's counted from that edge, so one in the gap is negative. D at the edge is for the Fermi level at the conduction edge, if the proton freely becomes the cell's lowest hydride or, where that was searched, its lowest hydroxyl beside two trapped electrons, which are assumed not to move. It counts H's own three modes in each. A hydride can in fact hop, which may raise it by several decades where the (+1/−1) level is in the gap, while a lower form at −1 would lower it. A metal counts as bonded to O and to H within 2.65 and 2.45 Å for In, 2.35 and 2.2 Å for Al and 2.5 and 2.25 Å for Zn. A bond to O is broken or made if it passes that by 0.15 Å on both sides.", "film's_making": "The film is modelled by 6 cubic and periodic cells of 154 atoms, with no surface and no hydrogen of their own. They're fully oxidised (In at +3, Al at +3, Zn at +2), so no cation dopes them, and they have no carriers. A learned potential cooled each from a melt, at 30 K/ps from 1,900 to 700 K, at no pressure. Its cations began mixed at random, and cells so small can't show whether they would separate. r²SCAN relaxed the cells to zero pressure, though a cube keeps a shear stress, mostly of 1 to 2 GPa, and aged them: it put a vacancy (neutral, and +2) or a proton at each O, or a hydride beside each metal atom, relaxed, undid that and relaxed again, and kept forms that were over 0.04 eV lower with no O–O or metal–metal bond. A wider search can still find lower ones. A sputtered or ALD film isn't made so, and its structure may differ.", "known_errors": "The following tests are of the same methods in amorphous In–Ga–Zn oxides, and not in this film. In six cells of different compositions, r²SCAN's search went on with more starts at every O and about 70% more hops, but within its limits on which minima it pairs. That moved the barrier by at most 0.04 eV (3%), and D at 300 °C by at most 0.4 of a decade. An anneal by a learned potential, of 32 ps at up to 900 K, then led to a deeper site in two, by 0.12 and 0.18 eV (9 and 15% of the barrier, and about a decade in D), or in all six, by up to 0.5, if changes that span the cell count. In 14 cells the lowest site and the two weightiest saddles were converged again in a cell eight times as large, in r²SCAN at the lower cutoff and with no new search. The heights of 27 saddles moved by 0.12 eV (root mean square; 9% of the mean barrier), and by up to 0.3, while 1 didn't converge. None of those cells was of lowered density. Some of a site's depth in a hybrid may be a gain of the film's that r²SCAN lacks. The remaining tests were of single hops in such films. At the full cutoff and with opposite finite differences, 12 hops' r²SCAN prefactors moved by 0.08 of a decade (root mean square; 20%), but the harmonic approximation itself wasn't tested. At the same structures, 31 r²SCAN barriers differed in VASP by 0.05 eV (root mean square; 6%). Against the RPA at the same structures, 36 barriers of defects with H were on average 12% lower in r²SCAN, and 7 to 8% in HSE06 and DD-PBE0, while HISS's scattered by 12%. For 24 of bare vacancies, the root mean square difference was 5% in HSE06 and DD-PBE0, 10% in r²SCAN and 14% in HISS.", "lab_check": "Nothing that this method gives for defects in this film has been checked against measurements. Against six measured amorphous oxides with Sn or Mg, HSE06's gaps were on average 31% too narrow, and HISS's and DD-PBE0's 12 and 15% off (root mean squares). What follows is of the same method in oxides of In, Ga and Zn alone. For H⁺ in crystalline In₂O₃, HSE06's diffusivity at 450 °C was 6 times the measured one, within our bar of 30 times, but its activation energy was 44% (0.21 eV) too high, which misses our bar of 25%. In amorphous InGaZnO₄, HSE06's diffusivity (a geometric mean of eight cells) was off from four measured ones by a factor of 12 (from the logarithms' root mean square), within the bar of 30, being about 12 times too low at 100 °C and 19 times too high at 400. Its activation energy was 54% (0.44 eV) over the slope through those four, which misses the bar of 25%, and the other methods' were 46 to 68% over. The search was widened after the first comparison, in which HSE06 had a factor of 14 and 61%. The four are from one study, by way of a later paper's figure, of films rich in H whose ratio we took to be 1:1:1, and don't lie on one line: deuterium's slope up to 200 °C is 0.89 eV, and H's from 300 °C is 1.29. In crystalline ZnO, where we set no bar as measured slopes disagree, HSE06's diffusivity at 300 °C was about 85 times two measured ones, which traps may lower. Models of films' anneals and transistors' drift that were built on like calculations have missed their tests against measurements.", "cell": {"name": "cell 3", "atoms": "In33 Al11 Zn22 O88", "side_Å": 12.57, "film's_density_g/cm³": 5.88, "defects_per_cm³": "5e+20"}, "search": "399 relaxations and 363 tried hops (3 of them in the last stage) gave 274 minima and 278 saddles that were kept. Of those, 2 sites and 16 tops were converged at 540 eV and kept, which in r²SCAN at 300 °C have 99% of the defect's time and 73% of the resistance. The main ones are given.", "lowest_sites": [{"site": "O 80 (In2Zn)", "hydrogen": [{"nearest_O_Å": 1.04, "next_O_Å": 1.47, "between_those_O_Å": 2.51, "nearest_O's_metals": "In at 2.14 Å (5 O), In at 2.21 Å (5 O), In at 2.57 Å (6 O)", "Bader_charge_e": 0.63}], "film's_change": {"furthest_move": "O by 0.79 Å", "move_over_0.5_Å": "1 O", "bonds_broken": "2 Zn–O"}, "over_the_lowest_eV": {"r²SCAN": 0.0, "HSE06": 0.0, "DD-PBE0": 0.0, "HISS": 0.0, "HSE06, relaxed": 0.0}, "share_of_the_defect's_time_in_r²SCAN": {"100 °C": "65%", "400 °C": "53%"}}, {"site": "O 85 (Al2)", "hydrogen": [{"nearest_O_Å": 1.081, "next_O_Å": 1.39, "between_those_O_Å": 2.47, "nearest_O's_metals": "Al at 1.79 Å (4 O), Al at 1.79 Å (4 O)", "Bader_charge_e": 0.63}], "film's_change": {"furthest_move": "O by 0.84 Å", "move_over_0.5_Å": "1 O", "bonds_broken": "2 Zn–O"}, "over_the_lowest_eV": {"r²SCAN": 0.07, "HSE06": 0.11, "DD-PBE0": 0.11, "HISS": 0.15, "HSE06, relaxed": 0.11}, "share_of_the_defect's_time_in_r²SCAN": {"100 °C": "35%", "400 °C": "45%"}}], "lowest_way_across_in_r²SCAN": {"steps": 15, "sites": "O 79 (InZn3), O 142 (In2Zn), O 105 (In2Zn), O 132 (InAl2), O 120 (In2Al), O 129 (InAlZn), O 79 (InZn3)"}, "limiting_steps": [{"step": "the proton turns on its O", "top": "a saddle", "sites": ["In2Zn"], "H_moves_Å": 2.5, "film's_change": {"furthest_move": "O by 0.55 Å", "move_over_0.5_Å": "1 O"}, "hydrogen": [{"nearest_O_Å": 0.957, "next_O_Å": 2.17, "between_those_O_Å": 2.87, "nearest_O's_metals": "Zn at 1.90 Å (4 O), In at 2.13 Å (5 O)", "Bader_charge_e": 0.53}], "atoms_within_3.5_Å_of_the_moving_H_xyz": "H 0.00 0.00 0.00; O -0.89 0.11 0.33; O 1.02 1.06 -1.59; In 1.82 -0.76 -1.10; O 1.71 -1.35 0.88; In -0.45 2.03 1.15; Zn -1.72 -1.61 0.38; O 1.57 1.60 1.36; O -1.56 0.97 -2.79; Zn 0.63 -2.80 1.77; O -0.70 -2.22 -2.52; Al 0.15 1.06 -3.27; In 2.97 0.14 1.83", "imaginary_wavenumber_cm⁻¹": 665, "over_the_lowest_site_eV": {"r²SCAN": 1.34, "HSE06": 1.32, "DD-PBE0": 1.31, "HISS": 1.29, "HSE06, relaxed": 1.32}, "prefactor_from_r²SCAN's_lowest_site_THz": {"100 °C": 7.9, "200 °C": 10.0, "300 °C": 12.0, "400 °C": 15.0}, "share_of_the_network's_resistance_in_r²SCAN": {"100 °C": "43%", "400 °C": "18%"}}, {"step": "the proton moves to another O, with its O–H bond whole at the top", "top": "a saddle", "sites": ["InAlZn", "In2Al"], "H_moves_Å": 2.64, "film's_change": {"furthest_move": "O by 0.84 Å", "move_over_0.5_Å": "1 O", "bonds_broken": "1 In–O", "bonds_made": "1 In–O"}, "hydrogen": [{"nearest_O_Å": 0.99, "next_O_Å": 1.76, "between_those_O_Å": 2.55, "nearest_O's_metals": "Al at 1.78 Å (4 O), In at 2.16 Å (6 O)", "Bader_charge_e": 0.6}], "atoms_within_3.5_Å_of_the_moving_H_xyz": "H 0.00 0.00 0.00; O 0.54 0.37 0.74; O -1.71 0.12 -0.43; Al 1.20 1.73 -0.20; In -1.08 -0.40 1.93; O 0.10 -1.41 -1.86; Al -1.61 -1.06 -1.67; O 1.87 1.43 -1.77; Zn 1.08 -0.05 -2.82; O 2.17 -2.10 0.05; O 0.09 3.00 -0.57; Al 1.11 -2.67 -1.18; O -1.83 -2.29 1.57; O -0.47 1.03 -3.30", "imaginary_wavenumber_cm⁻¹": 441, "over_the_lowest_site_eV": {"r²SCAN": 1.34, "HSE06": 1.33, "DD-PBE0": 1.33, "HISS": 1.33, "HSE06, relaxed": 1.34}, "prefactor_from_r²SCAN's_lowest_site_THz": {"100 °C": 15.0, "200 °C": 19.0, "300 °C": 23.0, "400 °C": 26.0}, "share_of_the_network's_resistance_in_r²SCAN": {"100 °C": "9%", "400 °C": "13%"}}, {"step": "the proton moves to another O, with its O–H bond whole at the top", "top": "a saddle", "sites": ["InAlZn", "In2Zn2"], "H_moves_Å": 2.1, "film's_change": {"furthest_move": "Zn by 0.81 Å", "move_over_0.5_Å": "1 Zn and 1 O", "bonds_broken": "1 Zn–O", "bonds_made": "1 Zn–O"}, "hydrogen": [{"nearest_O_Å": 1.044, "next_O_Å": 1.58, "between_those_O_Å": 2.61, "nearest_O's_metals": "Zn at 2.09 Å (4 O), In at 2.16 Å (6 O), In at 2.31 Å (6 O)", "Bader_charge_e": 0.63}], "atoms_within_3.5_Å_of_the_moving_H_xyz": "H 0.00 0.00 0.00; O 0.25 -1.01 0.04; O -0.53 1.46 -0.27; In 1.04 -1.01 -1.96; Al -1.79 1.70 0.88; In -1.25 -1.60 1.69; O -1.54 0.42 2.12; Zn 1.83 -1.49 1.32; O -0.88 -0.08 -2.56; O 1.90 1.00 -2.06; In 0.91 2.77 -0.99; O 0.61 -1.41 2.81; O -2.76 -1.63 0.13; In -2.34 -1.38 -1.90; O 3.10 -0.17 1.16", "imaginary_wavenumber_cm⁻¹": 58, "over_the_lowest_site_eV": {"r²SCAN": 1.47, "HSE06": 1.6, "DD-PBE0": 1.63, "HISS": 1.82, "HSE06, relaxed": 1.61}, "prefactor_from_r²SCAN's_lowest_site_THz": {"100 °C": 150.0, "200 °C": 130.0, "300 °C": 110.0, "400 °C": 110.0}, "share_of_the_network's_resistance_in_r²SCAN": {"100 °C": "10%", "400 °C": "6%"}}, {"step": "the proton moves to another O, with its O–H bond whole at the top", "top": "a saddle", "sites": ["In2Zn", "In3Zn"], "H_moves_Å": 2.79, "film's_change": {"furthest_move": "In by 0.96 Å", "move_over_0.5_Å": "1 In and 1 O", "bonds_broken": "1 In–O", "bonds_made": "2 In–O"}, "hydrogen": [{"nearest_O_Å": 1.069, "next_O_Å": 1.38, "between_those_O_Å": 2.44, "nearest_O's_metals": "Zn at 2.10 Å (4 O), In at 2.12 Å (5 O), In at 2.23 Å (5 O)", "Bader_charge_e": 0.6}], "atoms_within_3.5_Å_of_the_moving_H_xyz": "H 0.00 0.00 0.00; O 0.19 0.33 1.00; O -0.45 -0.43 -1.23; Zn -0.79 -1.52 1.03; In 1.32 0.39 -1.81; In -0.59 2.33 0.38; O 1.29 2.33 -0.77; O -2.32 1.58 -0.42; O 2.71 -0.71 -0.58; O 0.70 -2.71 0.73; In 1.36 1.17 2.55; O -2.14 -0.79 2.14; In -1.66 -2.01 -1.99; O -2.17 -2.64 -0.05; In 2.72 -1.88 1.13", "imaginary_wavenumber_cm⁻¹": 132, "over_the_lowest_site_eV": {"r²SCAN": 1.59, "HSE06": 1.63, "DD-PBE0": 1.63, "HISS": 1.66, "HSE06, relaxed": 1.64}, "prefactor_from_r²SCAN's_lowest_site_THz": {"100 °C": 190.0, "200 °C": 140.0, "300 °C": 120.0, "400 °C": 110.0}, "share_of_the_network's_resistance_in_r²SCAN": {"100 °C": "0%", "400 °C": "2%"}, "sets_the_barrier_in": ["HISS"]}, {"step": "the proton moves to another O", "top": "a saddle", "sites": ["InAlZn", "InZn3"], "H_moves_Å": 1.46, "film's_change": {"furthest_move": "O by 0.73 Å", "move_over_0.5_Å": "2 O and 1 Zn", "bonds_broken": "1 In–O and 1 Zn–O", "bonds_made": "2 Zn–O"}, "hydrogen": [{"nearest_O_Å": 1.237, "next_O_Å": 1.25, "between_those_O_Å": 2.48, "nearest_O's_metals": "Al at 1.79 Å (4 O), In at 2.12 Å (5 O)", "Bader_charge_e": 0.62}], "atoms_within_3.5_Å_of_the_moving_H_xyz": "H 0.00 0.00 0.00; O 0.52 -0.56 -0.98; O -0.44 0.77 0.88; Zn 1.19 1.83 1.00; In 0.01 1.03 -2.28; Zn -0.66 -0.10 2.67; O 1.59 1.99 -1.15; Al 1.66 -1.92 -1.19; O -1.83 -0.10 -2.29; Zn 2.45 -1.22 1.29; Zn -1.94 2.19 0.77; O 2.88 0.77 1.11; O 1.19 -0.84 2.86; O 1.45 -2.88 0.27; In -2.31 -2.02 -1.43; O 3.20 -1.20 -0.59", "imaginary_wavenumber_cm⁻¹": 1111, "over_the_lowest_site_eV": {"r²SCAN": 1.45, "HSE06": 1.55, "DD-PBE0": 1.59, "HISS": 1.81, "HSE06, relaxed": 1.56}, "prefactor_from_r²SCAN's_lowest_site_THz": {"100 °C": 63000.0, "200 °C": 21000.0, "300 °C": 12000.0, "400 °C": 8100.0}, "share_of_the_network's_resistance_in_r²SCAN": {"100 °C": "0%", "400 °C": "0%"}, "sets_the_barrier_in": ["r²SCAN", "HSE06", "DD-PBE0", "HSE06, relaxed"]}], "long-range_barrier_eV": {"r²SCAN": 1.45, "HSE06": 1.55, "DD-PBE0": 1.59, "HISS": 1.66, "HSE06, relaxed": 1.56}, "its_range_across_methods": {"eV": 0.21, "percent_of_their_mean": 14}, "that_barrier_plus_the_lowest_site's_formation_energy_eV": {"r²SCAN": 0.08, "HSE06": 0.28, "DD-PBE0": 0.7, "HISS": 0.68, "HSE06, relaxed": 0.31}, "level_(+1/−1)_between_the_lowest_forms,_with_H⁻_alone_at_−1,_from_the_conduction_edge_eV": {"r²SCAN": 1.1, "HSE06": 1.0, "DD-PBE0": 0.61, "HISS": 0.66, "HSE06, relaxed": 0.98}, "that_level_with_the_lower_of_H⁻_and_a_hydroxyl_beside_two_trapped_electrons_eV": {"r²SCAN": 0.93, "HSE06": 0.73, "DD-PBE0": 0.35, "HISS": 0.45, "HSE06, relaxed": 0.7}, "methods_agree_on_that_one's_sign": true, "note_on_it": "In r²SCAN it rests on a shallow trap, whose electrons the band may take in a larger cell.", "diffusivity": {"100 °C": {"log10_of_D_in_cm²/s": {"r²SCAN": -19.5, "HSE06": -20.2, "DD-PBE0": -20.4, "HISS": -22.1, "HSE06, relaxed": -20.1}, "range_in_decades": 2.6, "log10_of_D_at_the_edge": "the same", "proton's_over_deuteron's_in_r²SCAN": 1.5}, "200 °C": {"log10_of_D_in_cm²/s": {"r²SCAN": -15.6, "HSE06": -16.1, "DD-PBE0": -16.3, "HISS": -17.5, "HSE06, relaxed": -16.1}, "range_in_decades": 1.9, "log10_of_D_at_the_edge": "the same", "proton's_over_deuteron's_in_r²SCAN": 1.4}, "300 °C": {"log10_of_D_in_cm²/s": {"r²SCAN": -13.0, "HSE06": -13.5, "DD-PBE0": -13.6, "HISS": -14.5, "HSE06, relaxed": -13.4}, "range_in_decades": 1.5, "log10_of_D_at_the_edge": "the same", "proton's_over_deuteron's_in_r²SCAN": 1.4}, "400 °C": {"log10_of_D_in_cm²/s": {"r²SCAN": -11.2, "HSE06": -11.5, "DD-PBE0": -11.6, "HISS": -12.4, "HSE06, relaxed": -11.5}, "range_in_decades": 1.2, "log10_of_D_at_the_edge": "the same", "proton's_over_deuteron's_in_r²SCAN": 1.3}}, "Arrhenius_fit_of_D": {"activation_energy_eV": {"r²SCAN": 1.38, "HSE06": 1.44, "DD-PBE0": 1.46, "HISS": 1.61, "HSE06, relaxed": 1.43}, "log10_of_D0_in_cm²/s": {"r²SCAN": -0.8, "HSE06": -0.8, "DD-PBE0": -0.7, "HISS": -0.3, "HSE06, relaxed": -0.9}}, "notes": ["The defect was undone at 54 minima of charge +1, and the film gained under 0.05 eV at each.", "At 1 of these sites and saddles the modes failed, or didn't suit a minimum or a saddle, so the others' stand in."], "run_times": ["rough r²SCAN relaxations of a search, in our DFT code, 60 runs (154 atoms): 31 to 272 s each on 4 vCPUs (AMD EPYC, Intel Xeon).", "rough r²SCAN searches for saddles, from guesses or nudged elastic bands, with their descents, in our DFT code, 360 runs (155 atoms): 64 to 2,811 s each on 4 vCPUs (AMD EPYC, Intel Xeon).", "r²SCAN relaxation and single point, in our DFT code, 2 runs (155 atoms): 158 to 314 s each on 8 vCPUs (AMD EPYC, Intel Xeon).", "single points in HSE06, DD-PBE0, HISS, with the search for lower states, in our DFT code, 18 runs (155 atoms): 36 to 86 s each on one H100.", "HSE06 relaxation and single point, in our DFT code, 2 runs (155 atoms): 21 to 29 s each on one H100.", "the whole cell's rough r²SCAN force constants, by finite differences, in our DFT code, 18 runs (155 atoms): 119 to 215 s each on one H100.", "r²SCAN saddle search and single point, in our DFT code, 16 runs (155 atoms): 175 to 414 s each on 8 vCPUs (AMD EPYC, Intel Xeon).", "HSE06 saddle search and single point, in our DFT code, 16 runs (155 atoms): 26 to 48 s each on one H100.", "the molecule H₂ in each method, in our DFT code (2 atoms): 158 s on 8 vCPUs (AMD EPYC)."]}